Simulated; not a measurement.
{"formula": "Eu2O2Br", "space_group": "C2/m", "property": "relaxed structure and formation energy", "method": {"name": "r²SCAN", "program": "dft", "known_error": "On oxides and halides in our tests, it missed measured formation enthalpies by 0.07 eV per atom and volumes by 1% on average. Its competing phases and elements may have used one too. Put on one zero, their energies agreed within 0.13 meV per atom in nine of ten, but about one magnetic run in fifty ended in another state."}, "notes": ["A learned potential took the relaxation's first steps, and DFT finished it. No distortion of lower symmetry was looked for, except any that an order of spins or orbitals brings, so the crystal may be unstable against one.", "The hull is built from a list of measured and predicted phases of these elements, in the same method. Most of those were relaxed by a learned potential and then loosely by DFT, which in a few left the potential's cell as it was.", "A label such as Eu1 counts that element's sites, in the structure's order.", "A real form can lie above another if it is made at high pressure or temperature. DFT can also misrank two forms, as r²SCAN puts rutile above anatase, and hcp Co above bcc.", "r²SCAN can make the volume of a compound of divalent Eu 5% too small. It also binds trivalent Eu too weakly, by about 0.6 eV for each Eu atom beyond its usual error, in our test against measurement.", "r²SCAN can choose the wrong magnetic order in a metal."], "caution": "Some of these results are doubtful; see the notes after them.", "values": {"formation_energy_eV_per_atom": -3.013, "energy_above_hull_meV_per_atom": 39, "cohesive_energy_eV_per_atom": 5.29, "band_gap_eV": 0.0, "states_at_fermi_level_per_eV_per_atom": 1.44, "unenhanced_sommerfeld_coefficient_mJ_per_K2_per_mol_of_atoms": 3.4, "density_g_per_cm3": 6.66, "volume_Å3_per_atom": 20.75, "magnetic_order": "ferromagnetic", "kind_of_order_is_decided_in_this_method": false, "net_moment_μB_per_formula_unit": 13.0, "dimensions_of_bonding": 3, "is_polar": false, "nearest_neighbours_Å": {"Eu–O": 2.25, "Eu–Br": 3.28}, "neighbours": {"Eu1": "3 O (1 at 2.25 and 2 at 2.31 Å), 5 Br (2 at 3.28, 1 at 3.33 and 2 at 3.77 Å) and 2 Eu at 3.59 Å", "Eu2": "5 O at 2.30 to 2.41 Å and 2 Br at 3.33 Å", "O1": "4 Eu (1 at 2.25, 2 at 2.30 and 1 at 2.38 Å)", "O2": "4 Eu (2 at 2.31, 1 at 2.35 and 1 at 2.41 Å)", "Br": "7 Eu (2 at 3.28, 3 at 3.33 and 2 at 3.77 Å)"}, "lowest_mixture_of_other_formulas": [{"formula": "Eu3O3Br2", "space_group": "R-3m", "share_of_atoms": 0.615, "formation_energy_eV_per_atom": -2.915, "structure_is_from": "our own calculations"}, {"formula": "Eu6O7", "space_group": "C2/m", "share_of_atoms": 0.3, "formation_energy_eV_per_atom": -3.15, "structure_is_from": "our own calculations"}, {"formula": "Eu4OBr6", "space_group": "P6_3mc", "share_of_atoms": 0.085, "formation_energy_eV_per_atom": -2.499, "structure_is_from": "the Materials Project"}], "energy_above_that_mixture_meV_per_atom": -62}, "structure": {"cell": {"a": 12.841, "b": 3.979, "c": 9.668, "beta": 122.85}, "sites": [["Eu", "4i", 0.0448, 0, 0.3029], ["Eu", "4i", 0.3404, 0, 0.9462], ["O", "4i", 0.1473, 0, 0.9253], ["O", "4i", 0.45, 0, 0.8154], ["Br", "4i", 0.3297, 0, 0.3767]], "relaxed_in": "r²SCAN", "before_relaxation": {"source": "a calculated one from the Materials Project", "space_group": "C2/m", "cell": {"a": 12.837, "b": 3.99, "c": 9.662, "beta": 122.8}, "sites": [["Eu", "4i", 0.0443, 0, 0.3024], ["Eu", "4i", 0.3396, 0, 0.945], ["O", "4i", 0.1475, 0, 0.9252], ["O", "4i", 0.4498, 0, 0.8148], ["Br", "4i", 0.3295, 0, 0.3765]]}}, "notes_on_the_results": {"notes": ["The states at the Fermi level are averaged over about 0.1 eV. Its bands overlap so little that this average may be what gives it most of them, so they and the Sommerfeld coefficient are only rough.", "The formation energy is relative to distorted bcc Eu (antiferromagnetic in r²SCAN), O₂ molecules and solid Br₂.", "The crystal lies 39 meV per atom above another structure of this formula, one built by analogy with a form of Tm₂O₂Te, in space group P-3m1. That structure has a formation energy of −3.052 eV per atom and 20.2 Å³ per atom, and is listed with 5 atoms in its primitive cell. On its own mesh of k-points, that structure's gap is zero in r²SCAN (a full calculation may find another magnetic order, and a gap that differs by about 1 eV).", "The relaxed crystal is itself among the listed phases, one from the Materials Project, and the Materials Project or the COD lists a sample in its space group.", "Its Eu has a moment of about 6 μB, which marks it as trivalent, or nearly so. The real trivalent ion has no moment in its ground state, since its orbital moment, which is left out here, cancels its spin. r²SCAN also puts its one empty majority-spin 4f level at or just above the Fermi level, which closes any real gap or makes it far too narrow.", "The magnetic order is undecided, since the lowest states are too close to rank with confidence.", "It has no gap, as the valence and conduction bands overlap, by at least 0.03 eV. r²SCAN puts europium's filled 4f states too high, which often closes a gap, and then makes its magnetic order unreliable. In that functional the crystal's electrons nearly fill whole bands, so the real one may well be a semiconductor."]}, "run_times": {"relaxation_and_ground_state": ["r²SCAN single point (10 atoms, 48 k-points, spin-polarised): 15 s on 4 vCPUs (AMD EPYC).", "r²SCAN single point, 32 runs (spin-polarised): from 7 s (10 atoms, 144 k-points, light settings) to 35 s (10 atoms, 450 k-points) on 16 vCPUs (AMD EPYC), summing to 7.8 min.", "r²SCAN relaxation (10 atoms, 200 k-points, spin-polarised, 6 steps): 21 s on 16 vCPUs (AMD EPYC).", "r²SCAN single point with band energies, 2 runs (10 atoms, 450 k-points, spin-polarised): 21 s (bands at 13 k-points) and 40 s (bands at 315 k-points) on 16 vCPUs (AMD EPYC).", "Together these used 2.5 vCPU-hours."]}}